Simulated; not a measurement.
{"formula": "Sr2Pd4AgSb3", "space_group": "P-4m2", "property": "plasma frequency and Fermi velocity", "method": {"name": "r²SCAN", "program": "The DFT code and BoltzTraP2 26.3.1", "known_error": "In our tests on 28 metals, its plasma frequencies missed the measured ones by 13% in the median and were mostly too high, most of all in the magnets Fe and FeSn, at 1.7 and 2.6 times the measured."}, "notes": ["BoltzTraP2 interpolated the bands from 228 irreducible k-points. The sums over the Fermi surface are at 300 K, without spin–orbit coupling. The plasma frequency is Drude's, unscreened. All electrons are taken to have one mean free path λ, which isn't calculated. Correlations that make electrons heavier are left out."], "structure": {"cell": {"a": 4.633, "c": 10.624}, "sites": [["Sr", "2g", 0, 0.5, 0.25], ["Pd", "1a", 0, 0, 0], ["Pd", "1b", 0.5, 0.5, 0], ["Pd", "2g", 0, 0.5, 0.6278], ["Ag", "1c", 0.5, 0.5, 0.5], ["Sb", "1d", 0, 0, 0.5], ["Sb", "2g", 0, 0.5, 0.8723]], "relaxed_in": "r²SCAN", "starting_structure": "a calculated one from the Alexandria database"}, "values": {"plasma_frequency_eV": 4.23, "rms_fermi_velocity_1e5_m_per_s": 5.95, "resistivity_times_mean_free_path_1e-16_ohm_m2": 17.1, "lowest_plasma_frequency_eV": 3.48, "highest_plasma_frequency_eV": 4.56, "resistivity_times_mean_free_path_along_best_axis_1e-16_ohm_m2": 14.5, "resistivity_times_mean_free_path_along_worst_axis_1e-16_ohm_m2": 27.0}, "ground_state": {"method": "r²SCAN", "program": "dft", "energy_above_hull_meV_per_atom": 0, "magnetic_order": "none"}, "notes_on_the_results": {"notes": ["The plasma frequency is 4.56 eV in the ab plane and 3.48 along c, with a root mean square of 4.23. On their own k-mesh, these sums have 0.44 states per eV and atom at the Fermi level.", "The resistivity times λ is 14.5 × 10⁻¹⁶ Ω m² in the ab plane and 27.0 along c, with a harmonic mean of 17.1."]}, "run_times": {"this_property": ["r²SCAN single point with band energies (10 atoms, 196 k-points, bands at 40 k-points): 32 s on 4 vCPUs (AMD EPYC).", "r²SCAN single point with band energies, 4 runs (10 atoms, 196 k-points): from 17 s (bands at 105 k-points) to 40 s (bands at 320 k-points) on 16 vCPUs (AMD EPYC), summing to 2.0 min.", "BoltzTraP2, band interpolation and Boltzmann transport, 3 runs (10 atoms, 6 bands): from 4 s (40 irreducible k-points) to 6 s (228 irreducible k-points) on 4 vCPUs (AMD EPYC), summing to 15 s.", "Together these used 35 vCPU-minutes."]}}